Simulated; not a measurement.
{"formula": "La6MgGe2S14", "space_group": "P3", "property": "lattice thermal conductivity", "of": {"temperature_K": 600}, "method": {"name": "the phonons' Boltzmann equation with three-phonon, four-phonon and isotope scattering, and wave-like tunnelling between branches, on forces from r²SCAN", "program": "The DFT code, phono3py 4.13 and FourPhonon 1.3, with our own scripts for the force constants", "known_error": "In our test of r²SCAN near 300 K on 7 crystals with such strongly damped phonons, it was typically a factor of 1.4 from the measured value, and mostly too low."}, "notes": ["The crystal is taken as perfectly ordered, and any mixing of its elements on one kind of site, as in a solid solution, would usually lower the conductivity, and greatly if their masses differ widely.", "The conductivity is a mean over directions, for the perfect lattice as it is at 0 K, whether or not that survives to this temperature.", "The force constants were fitted to the forces in 92 randomly displaced supercells, with Born charges found by perturbation theory with r²SCAN.", "The strongest bonds set the cubic forces' share, which says little of a loosely held atom.", "The carriers' medians are weighted by the heat that each mode carries, and that of the free path needn't be the product of the other two. These medians follow whichever modes still carry the heat, so more scattering can raise them.", "Branches are counted from the lowest at each wavevector.", "The phonons' mesh has 275 wavevectors, and a listed mode's share of the heat is that of all its equivalent wavevectors together. The modes nearest Γ also stand for the longer waves that the mesh misses, so their shares, and those of the lowest frequencies, depend on the mesh.", "Tunnelling between branches is in the conductivity, and is left out of the shares of the heat and of the medians.", "An element's sites are numbered in the order in which the structure lists them.", "Wavevectors q are in the reciprocal axes of the conventional cell.", "The remaining notes are on the crystal's structure and ground state.", "The gap in r²SCAN is typically 20 to 30% too narrow, by our tests."], "caution": "Some of these results are doubtful; see the notes after them.", "values": {"conductivity_W_per_m_K": 1.1, "conductivity_by_axis_W_per_m_K": {"a": 1.0, "b": 1.0, "c": 1.3}, "isotopically_pure_conductivity_W_per_m_K": 1.1, "conductivity_in_100_nm_grains_W_per_m_K": 0.91, "conductivity_by_axis_within_one_100_nm_grain_W_per_m_K": {"a": 0.83, "b": 0.83, "c": 1.1}, "frequency_below_which_heat_is_carried_in_100_nm_grains_cm-1": {"50%": 41, "90%": 85}, "percent_of_heat_by_the_lowest_three_branches_in_100_nm_grains": 78, "lattice_thermal_diffusivity_mm2_per_s": 0.67, "isochoric_heat_capacity_MJ_per_m3_K": 1.7, "heat_carriers": {"median_free_path_nm": 26, "median_speed_km_per_s": 2.6, "median_lifetime_ps": 8.2, "percent_of_heat_capacity_that_carries_half_the_heat": 0.34}, "frequency_below_which_heat_is_carried_cm-1": {"50%": 36, "90%": 74}, "percent_of_heat_by_frequency_cm-1": {"0 to 40": 58, "40 to 60": 26, "60 to 80": 8, "80 to 100": 3, "100 to 120": 2, "over 120": 4}, "percent_of_heat_by_branch": {"1": 29, "2": 31, "3": 24, "4": 4, "5": 2, "6": 1, "7 to 69": 10}, "modes_that_carry_the_most_heat": [{"branch": 3, "at": "q = (1/5, 0, 0)", "equivalent_wavevectors": 6, "frequency_cm-1": 36, "speed_km_per_s": 4.4, "lifetime_ps": 12, "percent_of_heat": 8.6}, {"branch": 1, "at": "q = (1/5, 0, 0)", "equivalent_wavevectors": 6, "frequency_cm-1": 20, "speed_km_per_s": 2.6, "lifetime_ps": 24, "percent_of_heat": 6.1}, {"branch": 2, "at": "q = (1/5, 0, 0)", "equivalent_wavevectors": 6, "frequency_cm-1": 22, "speed_km_per_s": 2.9, "lifetime_ps": 17, "percent_of_heat": 5.2}, {"branch": 3, "at": "q = (0, 1/5, 1/11)", "equivalent_wavevectors": 6, "frequency_cm-1": 45, "speed_km_per_s": 4.5, "lifetime_ps": 6.7, "percent_of_heat": 4.1}, {"branch": 3, "at": "q = (0, 0, 1/11)", "equivalent_wavevectors": 2, "frequency_cm-1": 25, "speed_km_per_s": 4.7, "lifetime_ps": 21, "percent_of_heat": 4.0}, {"branch": 3, "at": "q = (1/5, 0, 1/11)", "equivalent_wavevectors": 6, "frequency_cm-1": 44, "speed_km_per_s": 4.5, "lifetime_ps": 6.4, "percent_of_heat": 3.9}, {"branch": 2, "at": "q = (1/5, 0, 1/11)", "equivalent_wavevectors": 6, "frequency_cm-1": 26, "speed_km_per_s": 2.7, "lifetime_ps": 16, "percent_of_heat": 3.6}, {"branch": 1, "at": "q = (1/5, 0, 1/11)", "equivalent_wavevectors": 6, "frequency_cm-1": 23, "speed_km_per_s": 2.5, "lifetime_ps": 16, "percent_of_heat": 3.1}], "heat_capacity_weighted_anharmonic_linewidth_percent_of_frequency": 4.2, "cubic_forces_at_classical_thermal_displacements_percent_of_harmonic": 24, "four_phonon_percent_of_heat_carrying_phonons_scattering": 6, "tunnelling_percent_of_conductivity": 23}, "structure": {"cell": {"a": 10.406, "c": 5.838}, "sites": [["La", "3d", 0.1244, 0.357, 0], ["La", "3d", 0.3565, 0.2312, 0.4929], ["Mg", "1a", 0, 0, 0.7607], ["Ge", "1b", "1/3", "2/3", 0.4169], ["Ge", "1c", "2/3", "1/3", 0.9077], ["S", "1b", "1/3", "2/3", 0.7895], ["S", "1c", "2/3", "1/3", 0.2812], ["S", "3d", 0.0865, 0.2443, 0.5237], ["S", "3d", 0.1092, 0.5885, 0.2673], ["S", "3d", 0.244, 0.1601, -0.0004], ["S", "3d", 0.5216, 0.1087, 0.7606]], "relaxed_in": "r²SCAN", "starting_structure": "a calculated one from the Alexandria database"}, "ground_state": {"method": "r²SCAN", "program": "dft", "energy_above_hull_meV_per_atom": 0, "magnetic_order": "none"}, "notes_on_the_results": {"notes": ["The conductivity would be 5% higher without four-phonon scattering, and unchanged in the relaxation-time approximation.", "Our own correction for the longest sound waves, which phono3py's mesh samples poorly, gives 15% of the conductivity.", "The grains' walls are taken to scatter every phonon. The conductivity in grains includes 0.26 W/(m K) of tunnelling, which was calculated again with the walls' scattering added to the modes' widths. The values by axis within one grain include tunnelling.", "Tunnelling isn't calculated again for the mean values without four-phonon scattering and with one isotope of each element, but is held at 0.26 W/(m K).", "By the fitted force constants, the lowest optical mode at Γ is 53 cm⁻¹, moving the atoms mostly perpendicular to c, with 84% of its kinetic energy on La (43% on La1 and 41% on La2) and 16% on S; and the lowest mode of the waves that double the cell, at M, is 43 cm⁻¹, moving the atoms mostly perpendicular to c, with 72% of its kinetic energy on La (39% on La1 and 33% on La2) and 20% on S. A mode can be low because its atoms are heavy, so these shares needn't show which atom is held most loosely.", "At 600 K its phonons are strongly damped. Heat then also shifts their frequencies, which is left out, and can change the value by a third or more.", "A separate calculation of its harmonic spectrum, by frozen waves, found no imaginary mode at its own wavevectors."]}, "run_times": {"this_property": ["Drawing of randomly displaced supercells: 2 s on 4 vCPUs (AMD EPYC).", "r²SCAN single point, 96 runs: from 11 s (69 atoms, 3 k-points) to 2.8 min (115 atoms, 9 k-points) on 16 vCPUs, summing to 57 min.", "r²SCAN DFPT permittivity and Born charges with their ground state (23 atoms, 36 k-points, further k-points of its own for the field's response): 32 s on 16 vCPUs (AMD EPYC).", "phono3py and FourPhonon, phonon Boltzmann transport with three-phonon scattering and randomly sampled four-phonon processes, after a fit of force constants to given forces (23 atoms, 275 three-phonon q-points): 9.4 min on 16 vCPUs (AMD EPYC).", "Together these used 18 vCPU-hours."]}}